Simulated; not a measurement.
{"material": "amorphous Zr₇₈Ti₂₂ oxide", "family": "amorphous high-κ oxides", "design": {"base": "Zr", "second": "Ti", "second_percent": 22, "third": null, "third_percent": 0, "fourth": null, "fourth_percent": 0, "nitrogen": 0}, "nominal_atomic_percent": {"O": 66.67, "Ti": 7.33, "Zr": 26.0}, "method": "The learned potential PET-MAD-S 1.6 cooled 6 melts of about 100 atoms (starting temperature 3200 to 3900 K) at 71 to 87 K/ps, with its pressure corrected to DFT's, to 45% of their starting temperature, and then to 300 K in a few ps. r²SCAN+rVV10 then relaxed each glass's atoms and volume at 0 K. Springs kept the hot anions from pairing. So fast a quench leaves more disorder than a real glass has, and the composition may really crystallise or unmix. VASP then calculated the cells in r²SCAN+rVV10 at one k-point, without spin. A cell counts as relaxed if no force is over 0.15 eV/Å. A learned potential proposes how the ions follow a strain or a field, and directions in which it slides are pinned. That can leave one cell's modulus a fifth too high. The moduli are Voigt's averages, an upper bound. Neighbours are counted within 1.32 times the cation's usual distance to its three nearest anions, and their means are over the cations. The mean bond length averages each kind of bond's median. The formation energy is from the elements' crystals and molecules, whose runs had their own cutoff and k-meshes, with no correction. The electrons' responses are plain r²SCAN's. The spectrum is of independent electrons on a finer mesh, with the empty bands raised by HSE06's shift. Tauc's line is fitted where α is 30,000 to 200,000 per cm, and no gap is given where it ends well below the cells' lowest transitions. The index is at 633 nm, from ε∞ in a finite field, with that spectrum's dispersion.", "check_against_measurements": {"summary": "Against measurements on dense films and bulk glasses of oxides and oxynitrides, this method's mean error, and its root-mean-square error in a change, were: density 1% low and 5% (45 cases); Young's modulus 18% low and 21% (29 cases); index 1% high and 3% (34 cases); dielectric constant κ 3% low and 37% (76 cases); Tauc gap 13% low and 23% (31 cases, and 1 with no value). Over amorphous materials of all sorts, they were 1% high and 2% for 50 bond lengths, and 1% high and 13% for 53 coordination numbers. No formation energy or thermal conductivity was compared.", "properties": {"density": {"bar": "met", "least_change_taken_as_resolved": "12%"}, "Young's modulus": {"bar": "missed, with an error in a change of 21% (23% among films), against a bar of 11% and 64% for predicting no change", "least_change_taken_as_resolved": "26%"}, "refractive index": {"bar": "missed, with an error in a change of 4.1% among films, against a bar of 3.5% and 19% for predicting no change", "least_change_taken_as_resolved": "7%"}, "dielectric constant κ": {"bar": "missed, with an error in a change of 37% (45% among films), against a bar of 15% and 90% for predicting no change", "least_change_taken_as_resolved": "57%"}, "Tauc gap": {"bar": "missed, with an error in a change of 23%, against a bar of 9% and 39% for predicting no change", "least_change_taken_as_resolved": "26%"}, "mean bond length": {"bar": "missed, with an error in a change of 2.7% among films, against a bar of 2% and 22% for predicting no change", "least_change_taken_as_resolved": "4%"}, "mean coordination number": {"bar": "missed, with an error in a change of 13% (15% among films), against a bar of 10% and 69% for predicting no change", "least_change_taken_as_resolved": "17%"}}}, "known_limit": "In the comparison with measurements, five of nine films with much La or Zr had a calculated κ of 1.6 to 1.8 times the measured one, though two of LaLuO₃ had a third too little. So a rise in κ that comes from adding either may not be real.", "density_g_per_cm3": {"mean": 5.283, "standard_error": 0.044, "cells": 6}, "youngs_modulus_gpa": {"mean": 141.251, "standard_error": 9.514, "cells": 6}, "refractive_index": {"mean": 2.265, "standard_error": 0.013, "cells": 4}, "static_dielectric_constant": {"mean": 25.941, "standard_error": 0.474, "cells": 4}, "tauc_gap_ev": {"mean": 4.375, "standard_error": 0.087, "cells": 4}, "mean_coordination": {"mean": 6.485, "standard_error": 0.05, "cells": 6}, "mean_bond_length_angstrom": {"mean": 2.103, "standard_error": 0.004, "cells": 6}, "formation_energy_ev_per_atom": {"mean": -3.588, "standard_error": 0.006, "cells": 6}, "reuss_lower_bound_on_youngs_modulus_gpa": 112.41, "neighbours": {"O": {"Ti": {"number": 0.61, "median_distance_angstrom": 1.934}, "Zr": {"number": 2.632, "median_distance_angstrom": 2.142}}, "Ti": {"O": {"number": 5.545, "median_distance_angstrom": 1.934}}, "Zr": {"O": {"number": 6.75, "median_distance_angstrom": 2.142}}}, "spectrum": {"note": "Near and below the gap it includes the defect states that so fast a quench leaves.", "photon_energy_ev": [3.4, 3.9, 4.4, 4.9, 5.4, 5.9, 6.4, 6.9, 7.4], "epsilon_2": [0.0, 0.0, 0.067, 0.519, 1.73, 2.994, 3.961, 4.95, 5.775]}, "notes_on_the_results": {"remarks": ["HSE06's highest filled and lowest empty levels at Γ, which may be a defect's, lie 4.11, 4.33, 4.32, 4.32 eV apart in the cells. It puts the six levels on each side of the gap 1.21 eV further apart, on average, than r²SCAN does.", "Tauc's line is fitted to the cells' mean r²SCAN spectrum of independent electrons, raised by that much, where α is 30,000 to 200,000 cm⁻¹. α first reaches 10,000 cm⁻¹ at 4.55 eV and 100,000 cm⁻¹ at 5.20 eV.", "The cells' own indices are 2.252, 2.296, 2.274, 2.238, and those cells' mean density is 5.315 g/cm³."]}, "run_times": ["melt and quench on the learned potential PET-MAD-S 1.6 (with VASP's single points, to correct its pressure), 6 runs (99 to 102 atoms): 4,919 to 7,492 s each on 4 vCPUs (AMD EPYC, Intel Xeon).", "r²SCAN+rVV10 relaxation in VASP, 6 runs (99 to 102 atoms): 416 to 1,902 s each on 16 vCPUs (AMD EPYC, Intel Xeon).", "r²SCAN response to a field in VASP, 4 runs (99 to 102 atoms): 1,101 to 2,874 s each on 16 vCPUs (AMD EPYC, Intel Xeon).", "r²SCAN+rVV10 force constants in VASP, 4 runs (99 to 102 atoms): 539 to 2,205 s each on 16 vCPUs (AMD EPYC, Intel Xeon).", "r²SCAN+rVV10 elastic constants in VASP, 6 runs (99 to 102 atoms): 1,248 to 4,019 s each on 16 vCPUs (AMD EPYC, Intel Xeon).", "HSE06 levels in VASP, 4 runs (99 to 102 atoms): 237 to 352 s each on 16 vCPUs (AMD EPYC, Intel Xeon).", "r²SCAN optical spectrum in VASP, 4 runs (99 to 102 atoms): 729 to 1,103 s each on 16 vCPUs (AMD EPYC, Intel Xeon)."]}